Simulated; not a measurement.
{"formula": "Ti2RhPt6", "space_group": "C2/m", "property": "optical response and colour of a metal", "method": {"name": "r²SCAN", "program": "dft", "known_error": "In our tests on 21 metals, its reflectance near 633 nm missed the measured one by 4 percentage points in the median, but by 19 to 28 in copper, TiN and AuAl₂, and in an earlier test by 38 in VN."}, "notes": ["The spectrum is that of independent particles, without local fields or spin–orbit coupling. The free electrons' damping isn't calculated, but taken as 0.1 eV. The transitions between bands are smeared by 0.1 eV, and their lifetimes, which would smooth peaks and dips, are left out.", "A reflectance is a flat surface's at normal incidence, and the colour is that of its mirror reflection in daylight. They and ε are means over polarisations. The film is free-standing and has that mean ε, and the sunlight is AM1.5G. The sphere is far smaller than the wavelength, and a value for a range is a mean over photon energy. The dip is the lowest clear local minimum from 390 to 750 nm, and its place is only rough.", "The lowest plasmon is taken as the first energy at which ε₁ rises through zero with an ε₂ under 2, or under 5 if that zero is sharp."], "structure": {"cell": {"a": 11.869, "b": 3.84, "c": 6.238, "beta": 108.26}, "sites": [["Ti", "4i", 0.4429, 0, 0.6816], ["Rh", "2a", 0, 0, 0], ["Pt", "4i", 0.1027, 0, 0.6655], ["Pt", "4i", 0.2167, 0, 0.3388], ["Pt", "4i", 0.3335, 0, 0.9899]], "relaxed_in": "r²SCAN", "starting_structure": "a calculated one from the Alexandria database"}, "values": {"unscreened_plasma_energy_of_free_electrons_eV": 3.66, "least_unscreened_plasma_energy_over_polarisations_eV": 3.23, "polarisation_of_plasmon_and_onset": "in the direction in which the crystal conducts best", "lowest_plasmon_eV": null, "interband_onset_eV": null, "reflectance_percent": {"450 nm": 64, "550 nm": 63, "633 nm": 61, "650 nm": 62}, "permittivity_at_633_nm": {"ε1": 1.4, "ε2": 34}, "dip_in_reflectance": {"wavelength_nm": 610, "reflectance_percent": 61}, "interband_ε2": {"0.5 eV": 74, "0.75 eV": 60, "1 eV": 54, "1.25 eV": 54, "1.5 eV": 46, "2 eV": 34, "3 eV": 26, "5 eV": 6.9}, "colour_CIELAB": {"L*": 83, "a*": 0, "b*": -1, "C*": 1}, "sunlight_absorbed_by_an_opaque_piece_percent": 35, "daylight_through_a_10_nm_film_percent": 12, "width_of_hyperbolic_range_eV": 0.0, "absorption_of_a_small_sphere_in_water_um2_per_um3": {"400 to 700 nm": 8.3, "700 to 1350 nm": 3.0}, "mean_interband_ε2_from_800_to_2500_nm": 55}, "ground_state": {"method": "r²SCAN", "program": "dft", "energy_above_hull_meV_per_atom": 67, "magnetic_order": "none"}, "notes_on_the_results": {"notes": ["The free electrons' plasma energy is 3.66 eV (4.1 at 32° from a, 3.7 along b and 3.2 at 51° from c). The plasmon is given for light polarised in the direction in which the crystal conducts best. That polarisation's ε₁ first rises through zero at 0.66 eV, but with an ε₂ of 63 that is too damped to count as a plasmon. That polarisation has no plasmon up to 24 eV.", "For light polarised in the direction in which the crystal conducts best, the ε₂ of the transitions between bands is already over 1 at 0.3 eV, the lowest energy that is looked at, so no onset is given.", "At 633 nm, by axis, ε is −5.6 + 36i at 28° from c, 2.2 + 34i along b and 7.7 + 32i at 47° from a. Depending on the polarisation, the reflectance runs from 58 to 65%, a contrast of 6 points by the unrounded values.", "The absorption of a small sphere of it in water has no strong, clear peak between 0.5 and 5 eV, but rises to 71 μm² per μm³ by 5 eV. The sphere's plasmon needs ε₁ near −3.5 and a small ε₂.", "From 1.24 eV to 2.61 eV, ε₁ is negative for one polarisation and positive for another, and that is the widest of several such stretches. But to count as hyperbolic it has to be larger in size than ε₂ in both, and no such range is 0.05 eV wide. Within that stretch it comes nearest at 2.20 eV, where ε is −8.3 + 36i at 12° from c and 8.5 + 36i at 31° from a."]}, "run_times": {"this_property": ["r²SCAN single point with independent-particle optics (9 atoms, 525 k-points, 163 bands, k·p interpolation between the k-points): 64 s on 16 vCPUs (AMD EPYC)."]}}